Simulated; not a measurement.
{"property": "binding energies and charge levels of a defect pair", "host": "β-Si₃N₄", "formula": "Si3N4", "space_group": "P6_3/m", "defect": "Al on a site of Si next to Mg on a site of Si", "symbol": "Al_Si–Mg_Si", "method": "The defects' values and the gaps are calculated by DFT, and not measured. The main ones are the hybrid HSE06's, with PBE0's and r²SCAN's beside them where those were obtained. The program is the DFT code (and for some runs version 0.2.0), a plane-wave PAW code, at 420 eV, with one mean-value k-point in each supercell. In every functional the cell is held at r²SCAN's lattice, and the host's sites and the distances between them are r²SCAN's. At each charge r²SCAN relaxed many starts in the small cell (sites, bonds made or broken, spins and random moves), and the best of those in the main cell. HSE06 then relaxed the best few at the charges that might be stable, with further starts where a carrier might settle on one atom. PBE0, whose gap is wider, relaxed HSE06's lowest states again. Charged cells have Kumagai and Oba's correction (Phys. Rev. B 89, 195205), by our own code, with the static permittivity. Band edges are the perfect crystal's in the same functional, a hybrid's from a coarse mesh plus r²SCAN's change to a fine one, and they aren't shifted to the measured gap. As a check of the size, r²SCAN's lowest structures were relaxed again in the large cell. There is no spin–orbit coupling, dispersion term or vibrational energy. Each run's spin is collinear and fixed. Open shells with no net spin were tried only on dangling bonds in a covalent crystal, or where some moments had turned over by themselves. Holes on separate anions were mostly tried only with parallel spins, so their net spin is undecided.", "known_error": "Against 60 measured levels of pairs, most of them in Si and none a deep one in an oxide, this method's HSE06 missed by 0.09 eV on average and by at most 0.42, so close levels or spins may be in the wrong order, and 14 of the 60 came out metastable or at or beyond a band's edge. Against 18 measured binding energies HSE06 missed by 0.21 eV on average and by at most 0.74, nearly always binding too strongly. Other functionals' values weren't checked against measurements. Levels in wide-gap oxides and nitrides are probably less sure, since they move with the share of exact exchange. The large cell moved about 95% of r²SCAN's levels and bindings by 0.09 eV or less, though it tends to move a layered host's further. Searching 61 defects again, with three times the random moves, found a lower state in HSE06 for 5 of them, by 0.2 to 0.5 eV, and at 7 of 183 stable charges.", "definitions": "The two parts are nearest neighbours of their kinds of site, and an interstitial lies beside its partner or on an atom beside it. A binding energy is the separate parts' energy less the pair's, so it's positive where they attract. At a fixed charge the parts share it in the cheapest way that their counted states allow, which may leave a hole (h⁺) or an electron (e⁻) to the crystal. At a given Fermi level each has its own stable charge, and electrons come and go at that level. A neutral defect is the lowest of its neutral state and its charged ones with their carriers given to the crystal, at the band's edge or self-trapped. Each charge has the lowest sites, shape and spin that were found for it, so a level may join states on unlike sites. Levels are thermodynamic. Stable charges, structures and unlabelled values are HSE06's. A level at or just beyond an edge is of a localised state, and may lie inside the real gap, above all where HSE06's is too narrow. Another functional's values are for the same charges, from its own valence band, and may lie outside its own gap. They're left out where no such state was obtained in it, or its lowest isn't counted. A state isn't counted if a carrier has over 30% of its weight spread on the far half of the atoms, so shallow, hydrogen-like levels are missing, and such a donor or acceptor shows as charged across the gap. Nor is one in which the host breaks down at an extreme charge, by joining its anions with more holes than the parts bring or by further atoms leaving their sites, though most that have a milder charge's shape do count, as do most pairs with v_O at +2. Such states weren't searched in full. A state's energy is its cell's less the perfect cell's, with its electrons exchanged at the valence band's top and no reservoir for its atoms. Its nearest atoms are in Å from its middle. An atom's moment is the spin in its share of the cell, which can be a neighbour's dangling bond's. A small v is a vacancy.", "notes_with_values_in_HSE06_unless_they_name_another_method": ["Some of these results are doubtful; see the notes after them."], "band_gap_eV": {"HSE06": 5.78, "PBE0": 6.54, "r2SCAN": 4.99}, "binding_energies": {"at_fixed_charge": [{"reaction": "Al_Si(0) + Mg_Si(0) + h⁺ → Al_Si–Mg_Si(+1)", "binding_eV": {"HSE06": 0.49}}, {"reaction": "Al_Si(0) + Mg_Si(0) → Al_Si–Mg_Si(0)", "binding_eV": {"HSE06": 0.47, "PBE0": 0.48}}, {"reaction": "Al_Si(0) + Mg_Si(-1) → Al_Si–Mg_Si(-1)", "binding_eV": {"HSE06": 0.48, "PBE0": 0.49, "r2SCAN": 0.11, "r2SCAN_in_the_large_cell": 0.1}}, {"reaction": "Al_Si(-1) + Mg_Si(-1) → Al_Si–Mg_Si(-2)", "binding_eV": {"HSE06": -0.3, "PBE0": -0.3, "r2SCAN": -0.36, "r2SCAN_in_the_large_cell": -0.38}}, {"reaction": "Al_Si(-1) + Mg_Si(-2) → Al_Si–Mg_Si(-3)", "binding_eV": {"HSE06": -1.45, "PBE0": -1.45, "r2SCAN": -1.44, "r2SCAN_in_the_large_cell": -1.47}}], "by_fermi_level_in_HSE06": [{"fermi_level": "the valence band's top", "reaction": "Al_Si(0) + Mg_Si(0) → Al_Si–Mg_Si(+1) + e⁻", "binding_eV": {"HSE06": 0.49}}, {"fermi_level": "mid-gap", "reaction": "Al_Si(-1) + Mg_Si(-2) → Al_Si–Mg_Si(-3)", "binding_eV": {"HSE06": -1.45}}, {"fermi_level": "the conduction band's bottom", "reaction": "Al_Si(-1) + Mg_Si(-2) → Al_Si–Mg_Si(-3)", "binding_eV": {"HSE06": -1.45}}], "between_neutral_defects_in_HSE06": {"binding_eV": {"HSE06": 0.47}, "with_their_carriers_in_the_crystal": []}, "further_apart_in_r2SCAN": {"charge": -3, "about": "Some pairings beyond nearest neighbours, on the nearest pair's kinds of site, each relaxed once at its spin, with no search. A negative energy means that it's bound more strongly.", "pairings": [{"sites_apart_Å": 3.89, "energy_above_the_nearest_pair_eV": {"r2SCAN": -0.67}}]}}, "stable_charges_in_HSE06": [1, 0, -1, -2, -3], "charge_transition_levels": [{"transition": "(+1/0)", "above_valence_band_eV": {"HSE06": 0.02, "PBE0": 0.39}, "below_conduction_band_in_HSE06_eV": 5.76}, {"transition": "(0/-1)", "above_valence_band_eV": {"HSE06": 0.53, "PBE0": 0.9}, "below_conduction_band_in_HSE06_eV": 5.24}, {"transition": "(-1/-2)", "above_valence_band_eV": {"HSE06": 1.38, "PBE0": 1.75, "r2SCAN": 0.66, "r2SCAN_in_the_large_cell": 0.65}, "below_conduction_band_in_HSE06_eV": 4.4}, {"transition": "(-2/-3)", "above_valence_band_eV": {"HSE06": 2.56, "PBE0": 2.94, "r2SCAN": 1.99, "r2SCAN_in_the_large_cell": 2.02}, "below_conduction_band_in_HSE06_eV": 3.22}], "parts_alone": {"Al_Si": {"stable_charges_in_HSE06": [0, -1], "charge_transition_levels": [{"transition": "(0/-1)", "above_valence_band_eV": {"HSE06": 0.59, "PBE0": 0.97, "r2SCAN": 0.18, "r2SCAN_in_the_large_cell": 0.17}, "below_conduction_band_in_HSE06_eV": 5.18}]}, "Mg_Si": {"stable_charges_in_HSE06": [0, -1, -2], "charge_transition_levels": [{"transition": "(0/-1)", "above_valence_band_eV": {"HSE06": 0.54, "PBE0": 0.91, "r2SCAN": 0.28, "r2SCAN_in_the_large_cell": 0.25}, "below_conduction_band_in_HSE06_eV": 5.24}, {"transition": "(-1/-2)", "above_valence_band_eV": {"HSE06": 1.41, "PBE0": 1.79, "r2SCAN": 0.91, "r2SCAN_in_the_large_cell": 0.92}, "below_conduction_band_in_HSE06_eV": 4.37}]}}, "states": [{"method": "HSE06", "charge": 1, "stable_for_fermi_levels_eV": [0.0, 0.02], "net_spin_μB": 2, "structure": "One Al lies on a 4-fold site of Si, with 4 N at 1.79 to 1.96 Å. One Mg lies on a 4-fold site of Si, with 4 N at 1.91 to 2.04 Å. Those two atoms are 2.96 Å apart. Of the host's other atoms, these have drawn together: N–N from 2.91 to 1.56 Å. Its largest moments, in μB, are 0.75 on N and 0.72 on N.", "energy_eV": {"HSE06": -1182.479}, "of_which_Kumagai_Oba_correction_eV": 0.173, "nearest_atoms": ["Al -0.54 1.38 0.04", "Mg 0.54 -1.38 -0.04", "N -0.66 2.38 1.52", "N -0.49 2.27 -1.54", "N -1.86 0.11 -0.05", "N -0.21 -2.14 1.54", "N 1.00 0.41 0.77", "N -0.27 -2.04 -1.71", "N 2.39 -2.24 -0.04"], "next_state_found": {"method": "HSE06", "higher_by_eV": {"HSE06": 0.29}, "net_spin_μB": 0, "structure": "One Al lies on a 4-fold site of Si, with 4 N at 1.80 to 1.94 Å. One Mg lies on a 4-fold site of Si, with 4 N at 1.93 to 2.05 Å. Those two atoms are 3.03 Å apart. Of the host's other atoms, these have drawn together: N–N from 2.91 to 1.57 Å."}}, {"method": "HSE06", "charge": 0, "stable_for_fermi_levels_eV": [0.02, 0.53], "net_spin_μB": 1, "structure": "One Al lies on a 4-fold site of Si, with 4 N at 1.79 to 1.96 Å. One Mg lies on a 4-fold site of Si, with 4 N at 1.91 to 2.05 Å. Those two atoms are 2.97 Å apart. Of the host's other atoms, these have drawn together: N–N from 2.91 to 1.56 Å. Its largest moments, in μB, are 0.72 on N.", "energy_eV": {"HSE06": -1182.464}, "of_which_Kumagai_Oba_correction_eV": 0, "nearest_atoms": ["Al -0.54 1.38 0.05", "Mg 0.54 -1.38 -0.05", "N -0.65 2.39 1.53", "N -0.46 2.28 -1.53", "N -1.88 0.15 -0.03", "N -0.22 -2.06 -1.67", "N -0.20 -2.13 1.56", "N 1.00 0.41 0.78", "N 2.42 -2.21 -0.03"], "next_state_found": {"method": "HSE06", "higher_by_eV": {"HSE06": 0.02}, "net_spin_μB": 1, "structure": "One N lies between the sites, with 1 N at 1.42 Å, 1 Si at 1.84 Å and 1 Al at 1.88 Å. One Al lies 0.99 Å from a 4-fold site of Si, with 4 N at 1.82 to 1.94 Å. One Mg lies between the sites, with 4 N at 1.94 to 2.30 Å. A 4-fold site of Si is empty, 2.87 Å from the N, 2.31 Å from the Al and 1.33 Å from the Mg. A 3-fold site of N is empty, 1.15 Å from the N, 1.65 Å from the Al and 3.05 Å from the Mg. The two empty sites are 1.73 Å apart. Its largest moments, in μB, are 0.72 on N."}}, {"method": "HSE06", "charge": -1, "stable_for_fermi_levels_eV": [0.53, 1.38], "net_spin_μB": 0, "structure": "One Al lies on a 4-fold site of Si, with 4 N at 1.80 to 1.94 Å. One Mg lies on a 4-fold site of Si, with 4 N at 1.92 to 2.08 Å. Those two atoms are 3.06 Å apart. Of the host's other atoms, these have drawn together: N–N from 2.91 to 1.57 Å.", "energy_eV": {"HSE06": -1181.932}, "of_which_Kumagai_Oba_correction_eV": 0.214, "nearest_atoms": ["Al -0.57 1.42 0.04", "Mg 0.57 -1.42 -0.04", "N -0.68 2.45 1.52", "N -1.95 0.24 -0.03", "N -0.50 2.34 -1.53", "N -0.30 -1.94 -1.68", "N -0.30 -2.01 1.57", "N 0.96 0.46 0.76", "N 2.37 -2.14 -0.04"], "next_state_found": {"method": "HSE06", "higher_by_eV": {"HSE06": 0.45}, "net_spin_μB": 2, "structure": "One Mg lies on a 4-fold site of Si, with 4 N at 1.91 to 2.03 Å. One Al lies on a 4-fold site of Si, with 4 N at 1.82 to 1.84 Å. Those two atoms are 3.05 Å apart. Its largest moments, in μB, are 0.80 on N and 0.73 on N."}}, {"method": "HSE06", "charge": -2, "stable_for_fermi_levels_eV": [1.38, 2.56], "net_spin_μB": 1, "structure": "One Mg lies on a 4-fold site of Si, with 4 N at 1.93 to 1.98 Å. One Al lies on a 4-fold site of Si, with 4 N at 1.82 to 1.83 Å. Those two atoms are 3.13 Å apart. Its largest moments, in μB, are 0.79 on N.", "energy_eV": {"HSE06": -1180.552}, "of_which_Kumagai_Oba_correction_eV": 0.849, "nearest_atoms": ["Mg 0.58 -1.46 0.00", "Al -0.58 1.46 0.00", "N -0.56 2.40 1.55", "N -0.56 2.40 -1.56", "N -1.98 0.30 0.00", "N 0.98 0.48 0.00", "N -0.29 -1.92 1.66", "N -0.30 -1.92 -1.66", "N 2.38 -2.16 0.00"]}, {"method": "HSE06", "charge": -3, "stable_for_fermi_levels_eV": [2.56, 5.78], "net_spin_μB": 0, "structure": "One Al lies on a 4-fold site of Si, with 4 N at 1.75 to 1.86 Å. One Mg lies on a 4-fold site of Si, with 4 N at 1.91 to 1.96 Å. Those two atoms are 3.05 Å apart.", "energy_eV": {"HSE06": -1177.997}, "of_which_Kumagai_Oba_correction_eV": 1.908, "nearest_atoms": ["Al 1.09 0.77 0.73", "Mg -1.09 -0.77 -0.73", "N -0.27 -0.31 0.92", "N 2.54 -0.35 0.70", "N 1.10 1.78 2.29", "N 1.06 1.74 -0.85", "N -0.22 -0.26 -2.41", "N -1.42 -2.70 -0.75", "N -2.90 -0.03 -0.74"], "next_state_found": {"method": "HSE06", "higher_by_eV": {"HSE06": 0.05}, "net_spin_μB": 0, "structure": "One Al lies on a 4-fold site of Si, with 4 N at 1.74 to 1.85 Å. One Mg lies on a 4-fold site of Si, with 4 N at 1.91 to 1.96 Å. Those two atoms are 3.00 Å apart."}}, {"method": "HSE06", "charge": -4, "stable_for_fermi_levels_eV": null, "net_spin_μB": 1, "structure": "One Al lies on a 4-fold site of Si, with 4 N at 1.75 to 1.90 Å. One Mg lies on a 4-fold site of Si, with 4 N at 1.91 to 1.98 Å. Those two atoms are 3.02 Å apart. Its largest moments, in μB, are 0.22 on Si and 0.22 on Si.", "energy_eV": {"HSE06": -1170.863}, "of_which_Kumagai_Oba_correction_eV": 3.277}], "search": {"charges_tried": [-5, -4, -3, -2, -1, 0, 1, 2, 3], "r2SCAN_relaxations_in_the_small_cell": 542, "r2SCAN_relaxations_in_the_main_cell": 48, "HSE06_relaxations": 36}, "host_crystal": {"lattice": "relaxed in r²SCAN", "primitive_cell_Å": ["0.0000 0.0000 -2.9056", "3.8027 -6.5865 0.0000", "-7.6055 0.0000 0.0000"], "atoms_Å": ["Si -4.0126 -3.9121 -2.1792", "Si 0.2099 -2.6744 -0.7264", "Si 1.3817 -5.4311 -0.7264", "Si -5.1844 -1.1554 -2.1792", "Si -2.2112 -1.5190 -2.1792", "Si -1.5916 -5.0676 -0.7264", "N -3.8027 -2.1955 -2.1792", "N 0.0000 -4.3910 -0.7264", "N -2.4278 -4.6168 -2.1792", "N -1.3750 -1.9697 -0.7264", "N -4.8211 -4.4109 -0.7264", "N 1.0184 -2.1756 -2.1792", "N 1.4094 -6.3806 -2.1792", "N -5.2121 -0.2059 -0.7264"], "static_permittivity_in_r2SCAN_xx_yy_zz": [7.7, 7.7, 7.7], "supercells": {"small": {"atoms": 84, "nearest_image_Å": 9.6}, "main": {"atoms": 168, "nearest_image_Å": 13.2, "matrix": [[0, 2, 1], [0, 1, -1], [-4, -1, 0]], "k_point": [0.105, -0.188, -0.292]}, "large": {"atoms": 336, "nearest_image_Å": 16.3}}}, "notes_on_the_results": {"notes_with_values_in_HSE06_unless_they_name_another_method": ["Al_Si–Mg_Si(+1) has more bonds between the host's anions than at -3, so its further holes may be held by the rearranged host as much as by the defect."]}, "run_times": ["search of many r²SCAN relaxations, four at a time, in the small cell, 13 runs (84 atoms): 468 to 1,306 s each on 16 vCPUs (AMD EPYC).", "r²SCAN relaxation, in the main cell, 50 runs: 39 to 255 s each on 8 vCPUs (AMD EPYC, Intel Xeon).", "HSE06 band edges, in the primitive cell (14 atoms): 13 s on 32 vCPUs (AMD EPYC).", "r²SCAN band edges, in the primitive cell, 2 runs (14 atoms): 4 to 16 s each on 32 vCPUs (AMD EPYC).", "HSE06 relaxation, in the main cell, 37 runs: 5 to 21 s each on one H100.", "r²SCAN relaxation, in the large cell: 35 s on 32 vCPUs (AMD EPYC).", "r²SCAN relaxation, in the large cell, 5 runs: 5 to 12 s each on one H100.", "PBE0 relaxation, in the main cell, 6 runs: 5 to 10 s each on one H100.", "PBE0 band edges, in the primitive cell (14 atoms): 11 s on 32 vCPUs (AMD EPYC)."]}